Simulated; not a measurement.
{"formula": "Sr3Al2Ge2", "space_group": "Immm", "property": "dilute substitutional solute", "of": {"solute": "Sb"}, "method": {"name": "r²SCAN supercell, relaxed in a fixed cell and corrected for its strain", "program": "dft", "known_error": "In pure non-magnetic metals, plain r²SCAN missed 22 measured heats of solution by 0.13 eV on average and up to 0.5, 32 changes of volume by 0.6 Å³ and up to 3.8, with transition metals' the worst, and 18 bindings with a vacancy by 0.07 eV and up to 0.2, and all three heats at saturation were 0.3 to 0.7 eV too high; no compound was checked."}, "notes": ["One atom of Sb took the place of one of Ge or Al or Sr in a supercell of 56 atoms that repeats every 9.7 Å, and the atoms were relaxed in the fixed cell. Each of four unlike sites was calculated.", "An element's sites are numbered in the order in which the structure lists them."], "structure": {"cell": {"a": 4.234, "b": 4.87, "c": 19.234}, "sites": [["Sr", "2a", 0, 0, 0], ["Sr", "4j", 0.5, 0, 0.1844], ["Al", "4i", 0, 0, 0.4336], ["Ge", "4j", 0.5, 0, 0.3595]], "relaxed_in": "r²SCAN", "starting_structure": "a calculated one from the Materials Project"}, "values": {"replaces": "Ge", "heat_of_solution_from_its_element_eV": -1.85, "chemical_potential_of_the_replaced_atom_for_that_heat_from_its_element_eV": -1.37, "heat_of_solution_at_saturation_eV": 0.66, "change_of_volume_Å3_per_solute_atom": 8.5}, "ground_state": {"method": "r²SCAN", "program": "dft", "energy_above_hull_meV_per_atom": 0, "magnetic_order": "none"}, "notes_on_the_results": {"notes": ["Its heat of solution on Ge is −1.85 eV, counted from rhombohedral Sb (space group R-3m), so dissolving it gives off heat. That is for the growth of the host that favours the solute most, with a chemical potential, counted from the element at 0 K, of −1.37 eV for Ge, in equilibrium with solid Sr₂Ge from the Materials Project and solid SrAl₂ from the Materials Project. The heat would be −0.64 eV on Al, 0.61 eV on Sr2 and 0.81 eV on Sr1, in the growth that favours each. So those differences needn't be site preferences. The Sb prefers the site of Ge to that of Al by 1.32 eV where the host is grown poorest in Ge, the site of Ge to that of Al by 0.78 eV where it is poorest in Al, and the site of Ge to that of Al by 0.60 eV where it is poorest in Sr. At saturation the heat on Ge is 0.66 eV, with chemical potentials, counted from the elements at 0 K, of −1.84 eV for Sb and −0.69 eV for Ge, in equilibrium with solid SrAlGe from the Materials Project, solid Sr₃Sb₂ (structure by analogy) and solid SrAl₄ from the Materials Project. That heat depends on how stable solid Sr₃Sb₂ really is, for which only a predicted structure was used. The higher the heat at saturation, the less dissolves.", "With the Sb on Ge, relaxing moves the nearest atoms: 2 Al by 0.14 Å outwards. The Sb ends 0.05 Å off the site, and as nearest neighbours has 2 Al at 2.72 Å. By the cell's stress and the host's bulk modulus, each atom of Sb would swell the crystal by 8.5 Å³, or 30% of a mean atom's volume. This state has no moments, and no run started with one on the solute.", "On Al the Sb would change the volume by +6.1 Å³, and has 1 Al at 2.74 Å and 2 Ge at 2.78 Å. On Sr2 it would change the volume by −4.3 Å³, ends 0.62 Å off the site, and has 2 Al at 2.84 Å. On Sr1 it would change the volume by −0.6 Å³, ends 1.11 Å off the site, and has 4 Al at 2.90 Å and 1 Sr at 3.25 Å.", "No site between the atoms was calculated. Each cell was relaxed again after the Sb had been pushed 0.3 Å off its place, so that no symmetry could hold it. That lowered the cell's energy by 1.27 eV for the lone Sb on Sr1, and the results above are for that form. A lower form may still have been missed. Zero-point motion and the entropy of vibrations are left out."]}, "run_times": {"this_property": ["Choice of a supercell: 3 s on 16 vCPUs (AMD EPYC).", "r²SCAN single point, 8 runs: from 26 s (7 atoms, 864 k-points) to 3.9 min (56 atoms, 108 k-points) on 16 vCPUs (AMD EPYC), summing to 12 min.", "r²SCAN relaxation in a fixed cell, 13 runs (56 atoms, 16 k-points): from 28 s (4 steps) to 1.7 min (9 steps) on 16 vCPUs (AMD EPYC), summing to 12 min.", "Together these used 6.5 vCPU-hours.", "Its runs, timed or not, include those on the perfect crystal, but not any shared ones behind its elements' energies and its competing phases."]}}